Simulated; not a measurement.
{"formula": "V2Cu", "space_group": "P2_1/m", "property": "magnetic ground state among collinear orders", "method": {"name": "r²SCAN", "program": "dft", "known_error": "On metals of V to Ni other than oxides and halides in our tests, it told rightly whether a magnet has a net moment or is an antiferromagnet in 82 of 96, made strong magnets' net moments 14% too large on average, and gave moments to 13 of 22 that have no magnetic order. Its competing phases and elements may have used any of our builds. Put on one zero, their energies agreed within 0.13 meV per atom in nine of ten, but about one magnetic run in fifty ended in another state."}, "notes": ["The moments are spins alone, and a site's is that within a sphere whose radius is about 0.4 of its atom's shortest bond.", "A label such as V1 counts that element's sites, in the structure's order.", "Plain r²SCAN's moments in the antiferromagnetic metals that we tested were about right where the measured ones are large, but 1 to 2 μB too high where those are about 2 μB or less. Plain r²SCAN also gives moments, small or large, to many metals that have no magnetic order."], "caution": "Some of these results are doubtful; see the notes after them.", "structure": {"cell": {"a": 2.458, "b": 4.306, "c": 7.267, "beta": 94.04}, "sites": [["V", "2e", 0.0149, 0.25, 0.2378], ["V", "2e", 0.6835, 0.25, 0.5744], ["Cu", "2e", 0.423, 0.25, 0.9104]], "relaxed_in": "r²SCAN", "starting_structure": "a calculated one from the Alexandria database"}, "values": {"magnetic_order": "antiferromagnetic", "kind_of_order_is_decided_in_this_method": true, "net_moment_μB_per_formula_unit": 0.0, "site_moments_μB": {"V1": [1.02, -1.02], "V2": [0.35, -0.35]}, "list_of_orders": [{"order": "the ground state's order (spins opposed in all of the V1–V1 pairs at 2.44 Å, none of the V2–V2 pairs at 2.52 Å, none of the V1–V1 pairs at 4.07 Å and none of the V1–V2 pairs at 4.85 Å)", "energy_meV_per_magnetic_atom": -29}, {"order": "spins opposed in all of the V1–V1 pairs at 2.44 Å, none of the V2–V2 pairs at 2.52 Å, all of the V1–V1 pairs at 4.07 Å and all of the V1–V2 pairs at 4.85 Å", "energy_meV_per_magnetic_atom": -21}, {"order": "spins opposed in all of the V1–V1 pairs at 2.44 Å, half of the V2–V2 pairs at 2.52 Å, half of the V1–V1 pairs at 4.07 Å and all of the V1–V2 pairs at 4.85 Å", "energy_meV_per_magnetic_atom": -16.4}, {"order": "parallel spins (0.2 μB on only half of the V)", "energy_meV_per_magnetic_atom": 0}]}, "ground_state": {"method": "r²SCAN", "program": "dft", "energy_above_hull_meV_per_atom": 18}, "notes_on_the_results": {"notes": ["By their coarse meshes of k-points, the list's energies can be several meV off.", "Spins are opposed in all of the V1–V1 pairs at 2.46 Å. The spins form (101) layers 1.1 Å apart, two up and two down.", "This is the lowest state found from 26 collinear starts. The list's distances and energies, per magnetic atom, are from rougher runs with fewer k-points, on the structure relaxed from parallel spins. With the two compared states relaxed and with the full k-points, this state lies 38 meV per magnetic atom below parallel spins. The list leaves out further states, from −14.7 up. The atoms that count as magnetic here are half of the V."]}}